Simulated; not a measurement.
{"formula": "NaLiAg2Cl4", "space_group": "Pmn2_1", "property": "orbital make-up of the electronic states", "method": {"name": "r²SCAN+rVV10, with Löwdin's projections of the states", "program": "our DFT code", "known_error": "In our tests on 61 crystals, our DFT code and VASP agreed within 0.05 eV on a centre and 1 point on a share nine times in ten, but another choice of orbitals often changes a share by 10 to 60% of itself, and typically moves a centre by 0.1 eV, or by 0.3 for an early metal's d and 0.7 for a metal's p."}, "notes": ["Our DFT code projects the states on free atoms' orbitals, made orthogonal by Löwdin's method, and our own script averages over energy, so counts and shares are approximate.", "A shell's centre is the mean energy of the middle 80% of its filled states, over all its element's atoms, and its marks are the means around their 10% and 90% points. Its count includes its share of the bonds, so a formally empty shell has one too.", "Energies are from the valence-band top, and states are counted down to −12 eV, or −17 for Cl 3p. A shell may have gaps between its marks, so its centre is a mean and needn't be a level. Weight in a distant band can pull a mark far out, and the centre too.", "The shares of the highest filled and the lowest empty state are means over any states that are degenerate with them. Those within 0.3 eV can differ, since a flatter band nearby can outweigh that state.", "The remaining notes are on the crystal's structure and ground state.", "r²SCAN+rVV10 puts Cu's and Ag's filled d levels too high, so such a compound's gap is typically 1 to 2 eV too narrow, and can close."], "caution": "Some of these results are doubtful; see the notes after them.", "values": {"filled_shells": {"Ag 4d": {"electrons_per_atom": 9.9, "centre_eV": -2.42, "lower_mark_eV": -4.3, "upper_mark_eV": -1.1}, "Cl 3p": {"electrons_per_atom": 5.7, "centre_eV": -3.54, "lower_mark_eV": -4.8, "upper_mark_eV": -1.5}}, "shares_within_0.3_eV_of_the_valence_band_top_percent": {"Ag 4d": 51, "Cl 3p": 48, "the rest": 1}, "shares_within_0.3_eV_of_the_conduction_band_bottom_percent": {"Cl 3p": 4, "the rest": 96}, "shares_of_the_highest_filled_state_percent": {"Cl 3p": 50, "Ag 4d": 50}, "shares_of_the_lowest_empty_state_percent": {"the rest": 100}}, "structure": {"cell": {"a": 10.818, "b": 5.473, "c": 5.473}, "sites": [["Na", "2a", 0, 0.2509, 0], ["Li", "2a", 0, 0.7567, 0.4945], ["Ag", "4b", 0.25, 0.2499, 0.5005], ["Cl", "2a", 0, 0.2475, 0.5003], ["Cl", "2a", 0, 0.7506, 0.003], ["Cl", "4b", 0.2346, 0.7496, 0.5009]], "relaxed_in": "r²SCAN+rVV10", "starting_structure": "a calculated one from the Alexandria database"}, "ground_state": {"method": "r²SCAN+rVV10", "program": "our DFT code", "energy_above_hull_meV_per_atom": 20, "magnetic_order": "none"}, "notes_on_the_results": {"notes": ["The rest of the states lies in shells that aren't named, such as most elements' outer s, or in no orbital, as between the atoms. At the conduction-band bottom it is so large that the named shells are a poor description. Most metals' empty p shells aren't projected on, so their neighbours' counts and shares take in part of that weight.", "The remaining notes are on the crystal's structure and ground state.", "The crystal's relaxation moved far from the starting structure.", "The crystal's structure is within 0.1 Å of space group I4/mmm."]}, "run_times": {"this_property": ["Our DFT code, r²SCAN+rVV10 single point with density of states (16 atoms, 75 k-points, 500-point k-mesh for the density of states): 71 s on 16 vCPUs (Intel Xeon)."]}}